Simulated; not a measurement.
{"formula": "CrRuP", "space_group": "Pnma", "property": "band gap and magnetic moments under pressure", "method": {"name": "r²SCAN, from cells of slightly less and more volume with the shape and atoms relaxed, at 0 K", "program": "dft", "known_error": "In our tests of r²SCAN on nine mostly stiff crystals without moments, the gap's dE/d ln V was on average 1.0 eV from the measured one and its dE/dP 7 meV per GPa, though a soft crystal's error per GPa can be many times that, and those tests say nothing of a magnet's slopes."}, "notes": ["The remaining notes are on the crystal's structure and ground state.", "r²SCAN can choose the wrong magnetic order, or give one to a crystal that really has none."], "caution": "Some of these results are doubtful; see the notes after them.", "values": {"gap_slope_with_pressure_meV_per_GPa": 6.6, "gap_slope_with_log_volume_eV": -1.23, "least_direct_gap_slope_with_log_volume_eV": -0.7, "log_moment_slope_with_log_volume": 1.08, "hydrostatic_bulk_modulus_GPa": 186}, "structure": {"cell": {"a": 6.165, "b": 3.771, "c": 6.89}, "sites": [["Cr", "4c", 0.0265, 0.25, 0.1734], ["Ru", "4c", 0.1484, 0.25, 0.5644], ["P", "4c", 0.2725, 0.25, 0.8775]], "relaxed_in": "r²SCAN", "starting_structure": "a calculated one, made by putting other elements into a structure from the Materials Project or the Crystallography Open Database and relaxing it with the learned potential PET-OMat"}, "ground_state": {"method": "r²SCAN", "program": "dft", "energy_above_hull_meV_per_atom": 0, "band_gap_eV": 0.12, "magnetic_order": "antiferromagnetic"}, "notes_on_the_results": {"notes": ["With 1% less and more volume (steps of 0.01 in ln V), and the shape and atoms relaxed, in the same magnetic order, the pressure changes by +1.90 and −1.82 GPa, which is a bulk modulus of 186 GPa. Each 1% of volume changes a by 0.45%, b by 0.32% and c by 0.23%.", "The r²SCAN gap changes by +13 meV when squeezed and by −12 meV when stretched, so dE/d ln V is −1.23 eV and dE/dP is 6.6 meV per GPa.", "The least direct gap changes by +7 meV when squeezed and by −7 meV when stretched, so its dE/d ln V is −0.70 eV and its dE/dP is 3.8 meV per GPa.", "The integral of the spin density's size, which is 1.23 μB per atom, changes by −1.09% when squeezed and by +1.07% when stretched, so d ln m/d ln V is 1.08.", "A slope of under 1 eV in the volume is within the method's error, so even its sign is unsure.", "The remaining notes are on the crystal's structure and ground state.", "Calculated moments can open a gap as narrow as this crystal's in one that is really a metal, as r²SCAN's do in TaSe₂, though a real gap may also be wider."]}, "run_times": {"this_property": ["r²SCAN relaxation in a fixed cell, 6 runs (12 atoms, 224 k-points, spin-polarised): from 11 s (1 step) to 20 s (4 steps) on 16 vCPUs (AMD EPYC), summing to 94 s.", "r²SCAN single point with band energies, 3 runs (12 atoms, 224 k-points, bands at 163 k-points, spin-polarised): 21 to 35 s each on 16 vCPUs (AMD EPYC), summing to 80 s.", "Together these used 46 vCPU-minutes."]}}